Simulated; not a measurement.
{"step": "B2* → 2 B*", "face": "Al₃Sc(111)", "about": "Part of a survey of atoms and small clusters of C, B, Si and P, some with N or O, which a precursor or co-reactant might leave in the thermal atomic layer deposition of Al3Sc on itself. The slab was cut from the crystal at rev-vdW-DF2's lattice (a = 4.094 Å), and is 7.3 Å thick, with its lowest 50% of atoms held and Al and Sc outermost. In rev-vdW-DF2 it had the lowest surface energy of 9 endings of 5 low-index faces that aren't polar, each in its smallest cell, at chemical potentials midway between those of the film's equilibria with its two neighbouring solids. In rev-vdW-DF2's tests of this slab with Cl, CO and an adatom, a finer k-mesh than the energies' moved an energy of adsorption by up to 0.03 eV (2.3%), a wider cell (where the site was the same) by 0.04 eV (2.8%), and more held layers by 0.11 eV (7.6%), where the percentages are of those energies' mean size.", "method": "Plane-wave PAW DFT in our DFT code. rev-vdW-DF2 made the structures and vibrations, from starts that learned potentials proposed, and r²SCAN+rVV10, optB88-vdW and RPBE are single points on those structures. optB88-vdW is close kin to rev-vdW-DF2, so their agreement shows little, and RPBE has no dispersion, so it binds large fragments too weakly. A star marks what is adsorbed. Each fragment is alone in its cell on a clean face, where a film that grows is crowded and rough. Energies are electronic, with no zero-point energy unless they say so. The slab is Al48Sc16, with its lowest 32 atoms held, in a cell of 1.16 nm² by 22.5 Å, with a dipole correction. Its k-mesh is 2×2 shifted for structures and 3×3 shifted for energies, which are extrapolated from a Gaussian smearing of 0.2 eV. Each energy had a search for lower electronic states. rev-vdW-DF2's also tested for a magnet, and the other methods have spin only where it found one. Wavenumbers are with the slab held still, so by the reduced mass the stretch of a bond to one of its atoms is too low, by up to about half where that atom is much the lighter. Reactants and products are each at their lowest found, and apart, from runs that aren't among those timed here. Atoms count as bonded within 1.22 times the sum of their covalent radii plus 0.1 Å, and hollows of different stacking aren't told apart.", "search": "The learned potential PET-MAD began 18 scans and 40 guesses with the bonds half made, and refined the lowest, which it also tried at 24 other places. Another learned potential climbed from 32 copies of the lowest tops. DFT tried 3 of the lowest paths, and a lower one may exist. Moves between sites and conformers are taken to be faster than the step. One calculator jumped between all these structures, which is the likely cause of any warning on its trajectory's energy.", "known_errors": ["Against 15 barriers of small molecules on Ru, Rh, Ir and NiAl, derived from measurements (three are those of functionals that match molecular beams, one of them RPBE), the mean absolute error was 0.41 eV (46% of the mean size) in rev-vdW-DF2, 0.50 (55%) in r²SCAN+rVV10, 0.35 (39%) in optB88-vdW and 0.16 (18%) in RPBE. On average rev-vdW-DF2 put the 7 from the gas 0.56 eV (77%) too low, the 5 splittings on the surface 0.29 eV (31%) too low and the 3 recombinations 0.28 eV (22%) too high. In rev-vdW-DF2, 29 differences between them of over 0.2 eV (0.87 on average) were 58% off, and 86% had the right sign. So rev-vdW-DF2 missed our pass mark (0.2 eV and 25%, with differences under 50% off and 85% right in sign). RPBE met it. Trends between faces are barely tested. No measured case had a halogen, a precursor or a large ligand, or was on Mo or a silicide.", "No measured case had B, Si, P, a bare cluster or a C–C scission, and the error in an energy of formation grows with each atom.", "A random 162 steps were searched again on PET-MAD alone, about three times as hard and from another seed. In rev-vdW-DF2 its top was over 0.1 eV lower (about 14% of a typical barrier) in 24, and that much higher in 11. Only 10 of the lower ones were converged saddles that lead to the products, and those were at most 0.5 eV lower.", "As a test of the program alone, VASP made r²SCAN+rVV10 single points on the same structures for 1099 steps of smaller fragments without spin. Its barriers differed from our DFT code's by a mean 0.004 eV (0.6% of their mean size), and by at most 0.03."], "outcome": "The top is a saddle that was converged on DFT's forces, with a negative curvature along its mode. DFT relaxations from its two sides gave the structures before and after it. Those could stop at 0.05 eV/Å, so either may be a shelf and no true minimum.", "top_above_the_reactants_eV": {"rev-vdW-DF2": 2.75, "r²SCAN+rVV10": 2.92, "optB88-vdW": 2.67, "RPBE": 2.79, "range": "0.25 eV, 9% of their mean size (0.25 eV without RPBE)"}, "reaction_energy_eV": {"rev-vdW-DF2": 0.92, "r²SCAN+rVV10": 0.91, "optB88-vdW": 0.88, "RPBE": 0.95, "range": "0.07 eV, 8% of their mean size (0.04 eV without RPBE)", "signs": "agree"}, "rates": {"about": "By transition-state theory, at kT/h over the highest in free energy of the top and the two sides, with no tunnelling, diffusion or count of equivalent paths. Where two fragments meet, a constant is per site, and is to be multiplied by both coverages. The adsorbate's atoms vibrate harmonically on a rigid slab, with imaginary modes and those under 50 cm⁻¹ raised to that, which understates the entropy of what is loosely bound.", "°C": [200, 300, 400], "forward": {"rev-vdW-DF2_zero_point_change_to_the_top_eV": -0.05, "rev-vdW-DF2_prefactor_over_the_top_at_300_°C_per_s": "1.0e+13", "log10_rate_constant_per_s": {"rev-vdW-DF2": [-15.8, -10.7, -7.1], "r²SCAN+rVV10": [-17.7, -12.3, -8.5], "optB88-vdW": [-15.0, -10.0, -6.6], "RPBE": [-16.3, -11.1, -7.5], "range": [2.7, 2.3, 1.9], "range_without_RPBE": [2.7, 2.3, 1.9]}}, "backward": {"rev-vdW-DF2_zero_point_change_to_the_top_eV": -0.01, "rev-vdW-DF2_prefactor_over_the_top_at_300_°C_per_s": "4.1e+12", "log10_rate_constant_per_s": {"rev-vdW-DF2": [-6.8, -3.4, -1.0], "r²SCAN+rVV10": [-8.8, -5.1, -2.4], "optB88-vdW": [-6.4, -3.1, -0.7], "RPBE": [-6.9, -3.5, -1.1], "range": [2.4, 2.0, 1.7], "range_without_RPBE": [2.4, 2.0, 1.7]}}}, "in_rev-vdW-DF2": {"apart": {"B2*": "B to 3 Al and 3 Sc; B to 5 Al and 3 Sc", "B*": "B to 5 Al and 3 Sc"}, "along_the_path": {"before": {"eV_against_the_top_on_the_structures_mesh": -2.78, "parting_B1–B2_Å": 1.68, "bonded": "B to 3 Al and 3 Sc; B to 5 Al and 3 Sc"}, "top": {"eV_against_the_top_on_the_structures_mesh": 0.0, "parting_B1–B2_Å": 2.81, "bonded": "B to 2 Al and 1 Sc; B to 5 Al and 2 Sc"}, "after": {"eV_against_the_top_on_the_structures_mesh": -0.53, "parting_B1–B2_Å": 3.66, "bonded": "B to 3 Al and 1 Sc; B to 5 Al and 3 Sc"}}, "at_the_top": {"bonds_to_the_slab_Å": {"B1–Al(s)": [2.02, 2.15], "B1–Sc(s)": [2.22], "B2–Al(s)": [2.24, 2.29, 2.33, 2.41, 2.44], "B2–Sc(s)": [2.58, 2.89]}, "bader_charge_e": -3.9, "bader_charges_e": {"B1": -1.59, "B2": -2.31}, "work_function_eV": {"clean": 4.43, "with_it": 4.55}, "d_band_centre_of_the_bonded_atoms_when_clean_eV": 1.94, "largest_move_of_a_slab_atom_Å": 1.4, "wavenumbers_cm-1": "214 304 324 344 453 603", "structure_Å": "B1 0.00 0.00 1.29; B2 -0.43 1.90 -0.73; Sc(s) -1.40 -0.77 -0.25; Al(s) 1.53 -0.94 0.10; Al(s) 0.80 1.85 1.14; Sc(s) 1.39 0.92 -2.27; Al(s) -1.46 0.93 -2.53; Al(s) -0.06 3.36 -2.51; Al(s) -1.38 4.04 -0.05; Al(s) -2.75 1.77 -0.12"}}, "doubts": ["Some of these results are doubtful; see the notes after them."], "notes_on_the_results": {"doubts": ["B2* moves an atom of the slab by 1.56 Å, so it doesn't simply lie on the face as that was cut.", "B2* has an atom of B sunk below the slab's outer ones, and lies 0.73 eV in rev-vdW-DF2 under its lowest pose without that. Sites under a face weren't sought, so another face's or fragment's may have been missed.", "B* moves an atom of the slab by 1.28 Å, so it doesn't simply lie on the face as that was cut.", "B* has an atom of B sunk below the slab's outer ones, and lies 0.09 eV in rev-vdW-DF2 under its lowest pose without that. Sites under a face weren't sought, so another face's or fragment's may have been missed.", "On a rigid slab the saddle has no imaginary mode, so its lowest one is left out of the rates.", "The top moves an atom of the slab by 1.4 Å, so it doesn't simply lie on the face as that was cut."]}, "run_times": ["a search for a fragment's poses with the learned potential PET-MAD (66 atoms): 114 s on 16 vCPUs (AMD EPYC).", "a search for a step's saddles with the learned potential PET-MAD (66 atoms): 555 s on 16 vCPUs (AMD EPYC).", "rev-vdW-DF2 search for a saddle and its ends in our DFT code, with the learned potential PET-MAD choosing the steps, 2 runs (66 atoms): 226 to 559 s each on 16 vCPUs (AMD EPYC).", "rev-vdW-DF2 relaxation of a slab in our DFT code (64 atoms): 17 s on 16 vCPUs (AMD EPYC).", "rev-vdW-DF2 single point on a slab in our DFT code, with a search for lower electronic states, 3 runs (64 to 66 atoms): 12 to 174 s each on 16 vCPUs (AMD EPYC).", "r²SCAN+rVV10 single point on a slab in our DFT code, with a search for lower electronic states, 2 runs (64 to 66 atoms): 69 to 87 s each on 16 vCPUs (AMD EPYC, Intel Xeon).", "optB88-vdW single point on a slab in our DFT code, with a search for lower electronic states, 2 runs (64 to 66 atoms): 29 to 98 s each on 16 vCPUs (AMD EPYC, Intel Xeon).", "RPBE single point on a slab in our DFT code, with a search for lower electronic states, 2 runs (64 to 66 atoms): 25 to 27 s each on 16 vCPUs (AMD EPYC).", "searches for saddles and their ends with a learned potential, and not DFT (66 atoms): 16 s on one shared H100.", "rev-vdW-DF2 force constants of an adsorbate by finite differences in our DFT code (66 atoms): 75 s on 16 vCPUs (AMD EPYC)."]}